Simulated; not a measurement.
{"property": "core-level binding energies and their shifts (XPS)", "surface": "bare Cu(111)", "species": "Si(OEt)4 (tetraethoxysilane), adsorbed whole. 1 of its O is bonded to 1 Cu of the surface.", "structure_from": "r²SCAN+rVV10 in our DFT code relaxed it, after a search with a learned potential. It's the lowest structure found in which the adsorbate stays whole, and its reactions, which may lead lower, weren't searched for. In that functional it lies at -1.34 eV from the clean slab and the free adsorbate.", "series": ["Core levels after adsorption of the compounds SiX4 on bare Cu(111), changing the ligands", "Core levels after adsorption of the compounds M(OEt)4 on bare Cu(111), changing the central atom M", "Core levels after adsorption of Si(OEt)4 on the close-packed faces of bare metals, changing the metal", "Core levels after adsorption of Si(OEt)4 on the metals, nitrides and oxides that meet in selective deposition, changing the surface"], "slab": "The slab was cut from the bulk crystal, with 4 atomic layers. The lowest 2 are held at the bulk's places. Its pattern was then repeated in a wider cell. Here its cell has 108 Cu, Si, 8 C, 4 O and 20 H in all, on 1.48 nm², which makes 0.67 of the added species per nm².", "definition": "A binding energy is the energy that takes one electron out of that atom's core shell, with the other electrons relaxed and the nuclei held, as in the main line of an X-ray photoelectron spectrum (XPS). It counts from the Fermi level. For a shift from a gas, the clean face's work function is added. A shift is this line less the other, so that a positive one is a higher binding energy. Its initial-state part is the change in the depth of the shell's Kohn–Sham level without a hole, and its final-state part is the rest, which is negative where the hole is better screened. Satellites, multiplets and vibrations are left out.", "method": "Plane-wave PAW DFT in VASP 6.6.1, in r²SCAN, RPBE and PBEsol, all on that one structure, with a cutoff of 450 eV, real-space projectors, Gaussian smearing of 0.15 eV, a shifted 3×3 mesh, and the Coulomb kernel cut off across the vacuum. The PAW files are Cu, Si_GW, C, O and H. Each energy is the difference of two self-consistent total energies, with and without the hole (ΔSCF). The hole is spherical and has no spin, and the rest of the core is frozen. The runs have no spin. The electron goes to the Fermi level. Our own classical correction, for a charge and its mirror image with the calculated dipole, takes out the repulsion of the hole's periodic images. Charges are Bader's, from critic2, and count the hole's own. They're only a rough guide to a shift, since a hole makes its atom's basin swell, and the border between two atoms of one element moves easily. So a species' gain of Bader electrons overstates what the hole draws from the slab, most of all where its atom is bonded to the surface. A bond here is a distance within about 0.4 Å of the sum of two covalent radii.", "scale": "The calculation gives only differences, so each functional is made to match one measured line of each element, which no shift depends on: Si 2p3/2 at 107.1 eV in SiH4 gas (our estimate from the 107.3 eV that Ozaki et al., 2016 give for Si 2p, which we take for the doublet's centre); O 1s at 539.9 eV in H2O gas (as given by Ozaki et al., 2016); C 1s at 290.84 eV in CH4 gas (as given by Wang and Chong, 2025); Cu 2p3/2 at 932.7 eV from the Fermi level in copper (as given by the X-Ray Data Booklet).", "known_errors": "Our lab check was on faces of metals, clean and with atoms or small molecules. r²SCAN missed 19 measured shifts of the substrate's own top atoms by 0.07 eV on average, or 20% of their mean size (RPBE by 0.06 eV and PBEsol by 0.06 eV), and by 0.1 at most, and had the right sign in 15 of the 15 of 0.2 eV or more. It missed 34 binding energies by 0.20 eV on average, or 0.05% (RPBE by 0.26 eV and PBEsol by 0.27 eV), and by 0.7 at most. In a change of those from one species or surface to another it missed by 0.29 eV, or 23% of the changes' mean size. That met our own marks. It had no case like this one, with such a species on this sort of substrate, so these values' errors may be larger. On the molecules by which we chose the PAW files, r²SCAN's shifts differed on average from those of all-electron PySCF, whose whole core relaxes, by 0.18 eV for Si (7%; 6 molecules; 0.11 eV in the final-state part alone), 0.03 eV for O (2%; 8 molecules; 0.05 eV in the final-state part alone), 0.05 eV for C (1%; 10 molecules; 0.03 eV in the final-state part alone) and 0.09 eV for Cu (16%; 3 molecules; 0.10 eV in the final-state part alone). In tests on Al, Cu or Ru, a line moved by 0.02 eV on average and 0.07 at most with the holes twice as far apart, at the same coverage (6 holes, in PBEsol); by 0.01 eV on average and 0.02 at most with a finer k-mesh (6 holes, in PBEsol); by 0.04 eV on average and 0.14 at most with a cutoff of 600 eV and exact projectors (6 holes, in r²SCAN). At the top of a tall species the holes' distance moved one by 0.11 eV. No thicker slab of a metal was tested. No shift of a surface species from a free molecule was checked against measurements, and such a one also has the error of the face's vacuum level. The lines are for this coverage, and include the field of the species in the other cells. In three PBEsol tests outside metals, a quarter of the coverage moved a line by 0.14 to 0.37 eV, or 14 to 27% of the species' change to the vacuum level. A line also depends on its structure: bonds 0.02 Å shorter moved one molecule's Hf 4f by 0.22 eV.", "substrate": {"about": "Its own lines are of a hole in a supercell of 64 atoms of the bulk crystal, at the slab's calculated lattice. The scales' crystals have lattices of their own, so even a pure metal's line can differ a little from the one that sets its scale.", "binding_energy_eV": {"Cu 2p3/2": {"r²SCAN": 932.8, "RPBE": 932.81, "PBEsol": 932.81}}, "clean_face's_work_function_eV": {"r²SCAN": 4.85, "RPBE": 4.61, "PBEsol": 4.92}, "work_function_with_the_species_in_r²SCAN_eV": 3.4}, "lines": [{"line": "Si 2p3/2", "atom": "Si1", "which_is": "Si in Si(OEt)4, bonded to 4 O", "atoms_like_it_with_itself": 1, "bond_lengths_ang": {"O": [1.62, 1.63, 1.63, 1.63]}, "height_over_the_clean_face's_outermost_heavy_atom_ang": 3.0, "binding_energy_eV": {"r²SCAN": 103.05, "RPBE": 102.91, "PBEsol": 102.74}, "shifts": [{"from": "free Si(OEt)4's Si bonded to 4 O", "eV": {"r²SCAN": 0.4, "RPBE": 0.21, "PBEsol": 0.31}, "initial-state_part_in_r²SCAN_eV": 2.09, "final-state_part_in_r²SCAN_eV": -1.69}], "in_r²SCAN": {"bader_charge_without_and_with_the_hole_e": [3.19, 3.39], "species'_gain_of_bader_electrons_with_the_hole": 0.33, "correction_for_the_hole's_images_already_included_eV": -0.08}}, {"line": "O 1s", "atom": "O2", "which_is": "O in Si(OEt)4, bonded to C and Si, and to Cu of the surface", "atoms_like_it_with_itself": 1, "bond_lengths_ang": {"C": [1.45], "Si": [1.63], "surface Cu": [2.35]}, "height_over_the_clean_face's_outermost_heavy_atom_ang": 2.4, "binding_energy_eV": {"r²SCAN": 532.69, "RPBE": 532.63, "PBEsol": 532.66}, "shifts": [{"from": "free Si(OEt)4's O bonded to C and Si", "eV": {"r²SCAN": -0.01, "RPBE": -0.19, "PBEsol": -0.08}, "initial-state_part_in_r²SCAN_eV": 2.11, "final-state_part_in_r²SCAN_eV": -2.12}], "in_r²SCAN": {"bader_charge_without_and_with_the_hole_e": [-1.4, -0.82], "species'_gain_of_bader_electrons_with_the_hole": 0.3, "correction_for_the_hole's_images_already_included_eV": -0.05}}, {"line": "C 1s", "atom": "C3", "which_is": "C in Si(OEt)4, bonded to 2 H, O and C", "atoms_like_it_with_itself": 4, "bond_lengths_ang": {"H": [1.1, 1.1], "O": [1.45], "C": [1.51]}, "height_over_the_clean_face's_outermost_heavy_atom_ang": 3.1, "binding_energy_eV": {"r²SCAN": 286.71, "RPBE": 286.65, "PBEsol": 286.55}, "shifts": [{"from": "free Si(OEt)4's C bonded to 2 H, O and C", "eV": {"r²SCAN": -0.43, "RPBE": -0.62, "PBEsol": -0.51}, "initial-state_part_in_r²SCAN_eV": 1.63, "final-state_part_in_r²SCAN_eV": -2.06}], "in_r²SCAN": {"bader_charge_without_and_with_the_hole_e": [0.43, -0.61], "species'_gain_of_bader_electrons_with_the_hole": 0.35, "range_of_the_like_atoms'_initial-state_shifts_from_this_one_eV": [-0.07, 0.29], "correction_for_the_hole's_images_already_included_eV": -0.06}}, {"line": "O 1s", "atom": "O4", "which_is": "O in Si(OEt)4, bonded to C and Si", "atoms_like_it_with_itself": 3, "bond_lengths_ang": {"C": [1.45], "Si": [1.63]}, "height_over_the_clean_face's_outermost_heavy_atom_ang": 2.5, "binding_energy_eV": {"r²SCAN": 532.7, "RPBE": 532.63, "PBEsol": 532.66}, "shifts": [{"from": "free Si(OEt)4's O bonded to C and Si", "eV": {"r²SCAN": -0.01, "RPBE": -0.19, "PBEsol": -0.08}, "initial-state_part_in_r²SCAN_eV": 2.11, "final-state_part_in_r²SCAN_eV": -2.12}], "in_r²SCAN": {"bader_charge_without_and_with_the_hole_e": [-1.39, -0.82], "species'_gain_of_bader_electrons_with_the_hole": 0.3, "range_of_the_like_atoms'_initial-state_shifts_from_this_one_eV": [-0.13, 0.02], "correction_for_the_hole's_images_already_included_eV": -0.05}}, {"line": "C 1s", "atom": "C5", "which_is": "C in Si(OEt)4, bonded to 3 H and C", "atoms_like_it_with_itself": 3, "bond_lengths_ang": {"H": [1.09, 1.09, 1.09], "C": [1.51]}, "height_over_the_clean_face's_outermost_heavy_atom_ang": 3.5, "binding_energy_eV": {"r²SCAN": 285.15, "RPBE": 285.18, "PBEsol": 285.03}, "shifts": [{"from": "free Si(OEt)4's C bonded to 3 H and C", "eV": {"r²SCAN": -0.43, "RPBE": -0.59, "PBEsol": -0.49}, "initial-state_part_in_r²SCAN_eV": 1.37, "final-state_part_in_r²SCAN_eV": -1.8}], "in_r²SCAN": {"bader_charge_without_and_with_the_hole_e": [-0.01, -1.13], "species'_gain_of_bader_electrons_with_the_hole": 0.29, "range_of_the_like_atoms'_initial-state_shifts_from_this_one_eV": [-0.07, 0.03], "correction_for_the_hole's_images_already_included_eV": -0.09}}, {"line": "C 1s", "atom": "C6", "which_is": "C in Si(OEt)4, bonded to 3 H and C", "atoms_like_it_with_itself": 1, "bond_lengths_ang": {"H": [1.09, 1.09, 1.09], "C": [1.51]}, "height_over_the_clean_face's_outermost_heavy_atom_ang": 6.6, "doubt": "The hole draws much of an electron from the slab, although it lies over 4 Å above the surface. That state may be weak in a spectrum, whose main line would then lie higher.", "binding_energy_eV": {"r²SCAN": 286.55, "RPBE": 286.37, "PBEsol": 286.36}, "shifts": [{"from": "free Si(OEt)4's C bonded to 3 H and C", "eV": {"r²SCAN": 0.97, "RPBE": 0.6, "PBEsol": 0.84}, "initial-state_part_in_r²SCAN_eV": 1.75, "final-state_part_in_r²SCAN_eV": -0.78}], "in_r²SCAN": {"bader_charge_without_and_with_the_hole_e": [0.06, -1.17], "species'_gain_of_bader_electrons_with_the_hole": 0.63, "correction_for_the_hole's_images_already_included_eV": -0.09}}, {"line": "Cu 2p3/2", "atom": "Cu7", "which_is": "surface Cu bonded to 9 Cu, and to O of the species", "atoms_like_it_with_itself": 1, "bond_lengths_ang": {"Cu": "2.52 to 2.57", "species O": [2.35]}, "height_over_the_clean_face's_outermost_heavy_atom_ang": 0.1, "binding_energy_eV": {"r²SCAN": 932.51, "RPBE": 932.5, "PBEsol": 932.49}, "shifts": [{"from": "the substrate's own line", "eV": {"r²SCAN": -0.29, "RPBE": -0.31, "PBEsol": -0.32}, "initial-state_part_in_r²SCAN_eV": -0.41, "final-state_part_in_r²SCAN_eV": 0.12}], "in_r²SCAN": {"bader_charge_without_and_with_the_hole_e": [0.1, 0.59], "correction_for_the_hole's_images_already_included_eV": 0.0}}], "agreement_of_the_functionals": {"shifts_whose_sign_they_agree_on": 5, "shifts_whose_sign_they_disagree_on": 0, "other_shifts_within_0.1_eV_of_zero_in_one_or_more": 2, "their_mean_span": "0.18 eV, or 50% of the shifts' mean size"}, "clean_face's_top_atoms'_binding_energies_in_r²SCAN_eV": ["Cu bonded to 9 Cu, 0.0 Å deep: 932.48", "Cu bonded to 12 Cu, 2.0 Å deep: 932.77"], "structure": {"about": "In Å, with z along the outward normal. The atoms with lines are numbered, and the rest of the species and the slab's nearest atoms follow.", "cell_ang": [[13.081, 0.0, 0.0], [-6.541, 11.329, 0.0], [0.0, 0.0, 24.0]], "atoms": ["Si1 0.00 0.00 0.00", "O2 -0.75 1.32 -0.58", "C3 2.59 0.72 0.05", "O4 -0.66 -1.39 -0.55", "C5 -1.48 -3.43 0.45", "C6 1.24 -0.25 3.60", "Cu7 -0.71 1.27 -2.94", "C 3.70 -0.20 0.49", "O 1.53 -0.05 -0.56", "H 4.07 -0.77 -0.36", "H 3.36 -0.90 1.26", "H 4.53 0.39 0.90", "H 2.95 1.43 -0.70", "H 2.19 1.30 0.89", "C -0.96 3.44 0.56", "C -1.66 2.18 0.13", "H -1.67 4.12 1.04", "H -0.16 3.22 1.26", "H -0.53 3.96 -0.31", "H -2.08 1.64 0.98", "H -2.48 2.41 -0.57", "C -1.81 -2.01 0.08", "H -1.17 -3.99 -0.44", "H -0.67 -3.48 1.18", "H -2.36 -3.92 0.86", "H -2.63 -1.97 -0.65", "H -2.11 -1.42 0.95", "C 0.44 -0.90 2.50", "O -0.08 0.11 1.62", "H 0.62 0.47 4.14", "H 1.59 -1.01 4.30", "H 2.10 0.28 3.20", "H 1.05 -1.61 1.94", "H -0.41 -1.45 2.91", "Cu 1.51 -0.02 -2.95", "Cu -0.70 -1.30 -2.95", "Cu 3.69 1.26 -3.04", "Cu -2.90 -2.54 -3.04", "Cu -2.90 2.51 -3.04", "Cu -0.69 3.79 -3.03", "Cu -1.41 -0.01 -5.01", "Cu -1.41 2.50 -5.04", "Cu 0.76 1.24 -5.01", "Cu -2.91 -0.02 -3.04", "Cu 1.50 2.53 -3.04", "Cu 5.85 7.51 -3.03", "Cu -9.40 -1.29 -3.03", "Cu 3.66 6.27 -3.01", "Cu -7.23 -0.02 -3.01", "Cu 3.67 3.77 -3.01", "Cu -5.06 -1.28 -3.01", "Cu 1.50 -2.57 -3.03", "Cu 5.84 5.01 -3.01", "Cu 1.49 5.03 -3.01", "Cu -0.70 6.28 -3.01", "Cu 0.76 -1.26 -5.01", "Cu -3.60 1.25 -5.06", "Cu 0.76 3.77 -5.06"]}, "run_times": ["the ground state of a slab in VASP, in PBEsol and then RPBE and then r²SCAN (141 atoms): 4,131 s on 16 vCPUs (AMD EPYC).", "a core hole of a slab in VASP, in PBEsol and then RPBE and then r²SCAN, 7 runs (141 atoms): 3,991 to 10,747 s each on 16 vCPUs (AMD EPYC, Intel Xeon)."]}